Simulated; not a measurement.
{"reaction": "TiBr2 → TiBr + Br", "what": "Loss of Br from titanium dibromide as a radical, in the gas", "about": "Each species is calculated as one uncharged molecule in vacuum, in its lowest form found, whatever its form in a real solid, liquid or vapour. Molecules are chosen to fill series, and some have never been made.", "series": ["Loss of Br from MBr2 as a radical, in the gas", "Loss of X from TiX2 as a radical, in the gas", "Loss of Br from TiBrₙ as a radical, in the gas"], "method": {"program": "The DFT code, in Gaussian basis sets, with all electrons and scalar relativity (X2C).", "structures": "Shapes, conformers and spins were searched with the learned potential OrbMol-v2. The lowest few of each spin were then relaxed in PBE0-D3(BJ), which also gave the harmonic vibrations. That used x2c-TZVPPall on C and H, and the energies' basis on other atoms.", "energies": "Single points on those structures, each with a search for lower electronic states, in x2c-TZVPPall (quadruple zeta from K on) with added diffuse functions, and with no counterpoise correction. Open shells are unrestricted, and so is a singlet where that lowers it. Each species has the spin that is lowest in ωB97M-V, which is the main method. ωB97M(2) is a double hybrid. Its second-order term can fail badly for a partly filled d shell, above all in the first row.", "CCSD(T)": "On restricted Hartree–Fock orbitals, in x2c-TZVPPall, plus MP2's change on going to x2c-QZVPPall with added diffuse functions. Hf to Hg instead have cc-pwCVTZ-PP and cc-pwCVQZ-PP, with core potentials. The valence is correlated, with any shells just under it, and the rest is frozen. It isn't extrapolated to a complete basis.", "thermal_terms": "An ideal gas at 1 bar, of rigid rotors with PBE0-D3(BJ)'s unscaled harmonic vibrations. The entropy of modes under about 100 cm⁻¹ is damped by Grimme's formula. Only one conformer counts, so entropies and free energies of floppy molecules are rough. All the methods share these terms, and the spin–orbit shift.", "charges_and_bond_orders": "Intrinsic charges and spin populations come from the DFT code's own form of intrinsic atomic orbitals, and bond orders are Wiberg–Mayer indices in similar orbitals.", "spin_orbit_coupling": "Only degenerate radicals' first-order lowering is counted, from their PBE0 orbitals, or for a free atom from the DFT code's built-in PBE atom."}, "check_against_measurements": "On 30 measured transition metals' bond enthalpies (nearly all to F, Cl or methyl, and none of them to Zr or Hf), ωB97M-V is off by a mean of 18 kJ/mol (4.8%), and passes the marks that were set beforehand. Its changes between like molecules are 23% off, and 47 of the 49 clear ones have the right sign. The other methods' mean errors are PBE0-D3(BJ) 3.7%, r²SCAN-D4 6.2%, ωB97M(2) 5.3%, CCSD(T) 3.8% on 25. CCSD(T)'s leaves out 1 case with a free Cu atom or opposed spins, withheld by a rule made after this check showed that such values can be far off.", "check_of_the_search": "Of 139 random reactions that were searched again, with 2.5 times the effort and other random starts, 0 of 263 species and 2 of 32 saddles came out over 4 kJ/mol lower. The largest fall in a barrier was 41 kJ/mol (13%). The reaction enthalpies moved by a mean of 0.1 kJ/mol (0.04%). That leaves out 1 whose repeat hadn't ended.", "products_less_reactants": {"enthalpy_at_298_K_kJ_per_mol": {"ωB97M-V": 411.4, "PBE0-D3(BJ)": 413.5, "r²SCAN-D4": 417.8, "ωB97M(2)": 430.9, "CCSD(T)": 436.2}, "agreement": "The 5 values agree on its sign. They span 25 kJ/mol, or 6% of ωB97M-V's.", "its_parts_kJ_per_mol": {"ωB97M-V electronic energy": 429.5, "spin–orbit shift": -16.7, "PBE0-D3(BJ) zero-point energy": -2.0, "heating to 298 K": 0.6}, "PBE0-D3(BJ)_entropy_at_298_K_J_per_mol_K": 118, "ωB97M-V_Gibbs_energy_at_1_bar_kJ_per_mol": {"298 K": 376, "500 K": 350, "700 K": 324}, "D3(BJ)_dispersion's_part_of_PBE0's_value_kJ_per_mol": 3.5}, "the_broken_bond_in_PBE0-D3(BJ)": {"ligand": "Br", "distances_Å": {"Ti–Br": 2.381}, "bond_order": 0.85, "relaxed_force_constant_N_per_m": 181, "ligand's_intrinsic_charge_e": -0.5, "ligand's_Bader_charge_e": -0.68, "electronic_energy_to_part_the_unrelaxed_fragments_kJ_per_mol": 431, "their_relaxation_afterwards_kJ_per_mol": {"the rest": 0, "the ligand": 0}}, "ceilings_on_the_rate": {"method": "A rough ceiling, as no path was searched: the equilibrium constant, times the rate at which the two products would rejoin if every collision of hard spheres 5 Å across did so, and at most kT/h. A barrier to rejoining, a change of spin or the need to line up makes the real rate lower, perhaps by powers of ten. It's the forward rate alone, in the high-pressure limit, so a small molecule at a reactor's pressure can be far slower, and a surface far faster. The rates aren't checked against measurements, and an error of 10 kJ/mol changes one 8-fold at 300 °C. The methods share their entropies, whose error can be tenfold too, and isn't in the spread.", "200 °C": {"log10_of_the_rate_per_s": {"ωB97M-V": -29.3, "PBE0-D3(BJ)": -29.6, "r²SCAN-D4": -30.0, "ωB97M(2)": -31.5, "CCSD(T)": -32.1}, "spread_across_methods_in_powers_of_ten": 2.7, "in_ωB97M-V": {"set_by": "the products' parting", "ΔH_kJ_per_mol": 411, "log10_of_the_prefactor_of_exp(−ΔH/RT)_per_s": 16.1}}, "300 °C": {"log10_of_the_rate_per_s": {"ωB97M-V": -21.4, "PBE0-D3(BJ)": -21.6, "r²SCAN-D4": -22.0, "ωB97M(2)": -23.1, "CCSD(T)": -23.6}, "spread_across_methods_in_powers_of_ten": 2.3, "in_ωB97M-V": {"set_by": "the products' parting", "ΔH_kJ_per_mol": 411, "log10_of_the_prefactor_of_exp(−ΔH/RT)_per_s": 16.1}}, "400 °C": {"log10_of_the_rate_per_s": {"ωB97M-V": -15.8, "PBE0-D3(BJ)": -15.9, "r²SCAN-D4": -16.3, "ωB97M(2)": -17.3, "CCSD(T)": -17.7}, "spread_across_methods_in_powers_of_ten": 1.9, "in_ωB97M-V": {"set_by": "the products' parting", "ΔH_kJ_per_mol": 411, "log10_of_the_prefactor_of_exp(−ΔH/RT)_per_s": 16.1}}}, "species": [{"species": "TiBr2", "name": "titanium dibromide", "formula": "Br2Ti", "spin": "triplet", "⟨S²⟩_in_ωB97M-V": 2.004, "spins_tried": ["singlet", "triplet"], "electronic_energies_of_other_low_spins_over_this_one_kJ_per_mol": {"broken-symmetry singlet (a mixture of spins, with ⟨S²⟩ = 1.00 in ωB97M-V)": {"ωB97M-V": 34.7, "PBE0-D3(BJ)": 40.1, "r²SCAN-D4": 45.2, "ωB97M(2)": 39.9}}, "starts_relaxed": {"by the learned potential": 18, "by DFT, until clearly higher": 6}, "in_PBE0-D3(BJ)": {"bonds_to_the_centre": [{"ligand": "Br", "count": 2, "distances_Å": {"Ti–Br": 2.381}, "bond_order": 0.85, "relaxed_force_constant_N_per_m": 181, "ligand's_intrinsic_charge_e": -0.5}], "angles_degrees": {"Br–Ti–Br": [180]}, "centre's_charge_e": {"intrinsic": 0.99, "Bader": 1.36}, "centre's_intrinsic_spin_population": 2.09, "dipole_moment_D": 0.0, "highest_filled_level_eV": -6.57, "orbital_gap_eV": 3.66, "zero_point_energy_kJ_per_mol": 3.8, "entropy_at_298_K_J_per_mol_K": 319, "strongest_harmonic_infrared_bands_[cm⁻¹,km/mol]": [[395, 161]], "atoms_Å": "Ti 0.000 0.000 0.000; Br -1.978 0.542 1.210; Br 1.977 -0.544 -1.210"}}, {"species": "TiBr", "name": "titanium monobromide", "formula": "BrTi", "spin": "quartet", "⟨S²⟩_in_ωB97M-V": 3.754, "spins_tried": ["doublet", "quartet"], "electronic_energies_of_other_low_spins_over_this_one_kJ_per_mol": {"broken-symmetry doublet (a mixture of spins, with ⟨S²⟩ = 1.40 in ωB97M-V)": {"ωB97M-V": 31.4, "PBE0-D3(BJ)": 54.7, "r²SCAN-D4": 56.4, "ωB97M(2)": 32.5}}, "starts_relaxed": {"by the learned potential": 18, "by DFT, until clearly higher": 2}, "in_PBE0-D3(BJ)": {"bonds_to_the_centre": [{"ligand": "Br", "count": 1, "distances_Å": {"Ti–Br": 2.403}, "bond_order": 0.85, "relaxed_force_constant_N_per_m": 166, "ligand's_intrinsic_charge_e": -0.54}], "centre's_charge_e": {"intrinsic": 0.54, "Bader": 0.7}, "centre's_intrinsic_spin_population": 3.01, "dipole_moment_D": 4.26, "highest_filled_level_eV": -5.22, "orbital_gap_eV": 3.12, "zero_point_energy_kJ_per_mol": 1.8, "entropy_at_298_K_J_per_mol_K": 262, "strongest_harmonic_infrared_bands_[cm⁻¹,km/mol]": [[307, 31]], "atoms_Å": "Ti 0.000 0.000 0.000; Br -1.145 -2.048 -0.515"}}, {"species": "Br", "name": "bromine atom", "formula": "Br", "smiles": "[Br]", "spin": "doublet", "⟨S²⟩_in_ωB97M-V": 0.752}], "run_times": ["search over shapes, conformers and spins, with the learned potential OrbMol-v2, 2 runs (2 to 3 atoms): 9 to 12 s each on 4 vCPUs (AMD EPYC).", "PBE0-D3(BJ) relaxations and vibrations, in the DFT code, 3 runs (1 to 3 atoms): 7 to 1,253 s each on 4 vCPUs (AMD EPYC, Intel Xeon).", "single points in four functionals, with PBE0's charges and bond orders, in the DFT code, 5 runs (1 to 3 atoms): 12 to 292 s each on 4 vCPUs (AMD EPYC, Intel Xeon).", "CCSD(T) in a triple-zeta basis, and MP2 in a quadruple-zeta one, in the DFT code (3 atoms): 114 s on 8 vCPUs (AMD EPYC).", "CCSD(T) in a triple-zeta basis, and MP2 in a quadruple-zeta one, in the DFT code, 2 runs (1 to 2 atoms): 4 to 100 s each on 4 vCPUs (AMD EPYC).", "PBE0-D3(BJ) single points of the two unrelaxed fragments, in the DFT code (2 atoms): 17 s on 4 vCPUs (AMD EPYC)."]}